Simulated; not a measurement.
{"formula": "BaGeF6", "space_group": "R-3", "property": "Bader charges", "method": {"name": "r²SCAN, with Bader's analysis of the density", "program": "our DFT code", "known_error": "In our tests on over 100 crystals, our DFT code's and VASP's mean charges of an element differed by 0.01 e in the median, and by about 0.3 e at most, in perchlorates, where our DFT code's match a calculation with all the electrons."}, "notes": ["A Bader charge is not an oxidation state: in a salt it's usually smaller, and in an alloy it also counts how the atoms share the space.", "Our own script averages the atoms' charges, and gives any maximum of the density on a bond between two like atoms of a non-metal or metalloid to those atoms.", "The remaining notes are on the crystal's structure and ground state.", "The gap of a halide in r²SCAN is typically 25 to 35% too narrow, by our tests."], "values": {"mean_charges_e": {"Ba": 1.79, "Ge": 2.8, "F": -0.77}, "mean_basin_volumes_Å3": {"Ba": 22.9, "Ge": 5.4, "F": 13.5}}, "structure": {"cell": {"a": 7.292, "c": 7.108}, "sites": [["Ba", "3a", 0, 0, 0], ["Ge", "3b", 0, 0, 0.5], ["F", "18f", 0.0795, 0.2257, 0.6515]], "relaxed_in": "r²SCAN", "starting_structure": "a calculated one from the Alexandria database"}, "ground_state": {"method": "r²SCAN", "program": "our DFT code", "energy_above_hull_meV_per_atom": 0, "magnetic_order": "none"}, "run_times": {"this_property": ["Our DFT code, r²SCAN single point with Bader charges (8 atoms, 325 k-points): 11 s on 4 vCPUs (AMD EPYC)."]}}